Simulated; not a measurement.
{"formula": "Cu2SnS3", "space_group": "Imm2", "property": "phonon-limited electrical resistivity", "method": {"name": "An attempt at harmonic phonons and their coupling to the electrons by linear response in PBEsol, with spin–orbit coupling, and then at the Boltzmann equation, whose result our own script scales to the converged plasma energy", "program": "dft", "known_error": "In our tests on 16 heavy metals it gave 0.6 to 1.3 times the measured resistivities, and typically 0.85 times. Those runs had passed the checks that this one failed."}, "notes": ["The second relaxation has no spin–orbit coupling.", "It's in PBEsol since we don't run r²SCAN's linear response with spin–orbit coupling.", "The remaining notes are on the crystal's structure and ground state.", "r²SCAN puts Cu's and Ag's filled d levels too high, so such a compound's gap is typically 0.6 to 1.1 eV too narrow, and can close."], "caution": "Some of these results are doubtful; see the notes after them.", "structure": {"cell": {"a": 3.877, "b": 11.489, "c": 5.384}, "sites": [["Cu", "4d", 0, 0.3289, 0], ["Sn", "2a", 0, 0, 0.0295], ["S", "2b", 0, 0.5, 0.2325], ["S", "4d", 0, 0.1761, 0.2736]], "relaxed_in": "r²SCAN", "starting_structure": "a calculated one from the Alexandria database"}, "values": {"resistivity_300K_microohm_cm": null}, "ground_state": {"method": "r²SCAN", "program": "dft", "energy_above_hull_meV_per_atom": 19, "magnetic_order": "none"}, "notes_on_the_results": {"notes": ["No value is given. It is a semimetal or a poor metal, with a plasma energy of 0.3 eV in PBEsol, whose few carriers depend too much on the functional and the mesh.", "Its Fermi surface has features that are too fine for the mesh. The run's numbers follow all the same. They may be far off.", "The DFT code relaxed the crystal again in PBEsol, where its volume is 2.3% smaller. Linear response gave its harmonic phonons and their coupling to the electrons, with spin–orbit coupling, on a mesh that stands for a supercell 11 Å wide. The electrons' smearing of 0.4 eV, with which the phonons were calculated, can hide a weak charge-density wave. For the sums over the Fermi surface, the phonons and their coupling were interpolated onto a much denser mesh.", "By the Boltzmann equation, phonons give a perfect crystal 232 μΩ cm at 300 K, as the inverse of its mean conductivity. It is 157 along a, 394 along b and 249 along c.", "Carriers, in PBEsol: a plasma energy of 0.31 eV, 0.02 states per eV per atom at the Fermi level, and a root mean square speed of 0.18 × 10⁶ m/s. The plasma energy is a root mean square over directions. It is 0.391 along a, 0.242 along b and 0.287 along c.", "Scattering: λ = 0.02, and λ_tr = 0.02 with each collision counted by how much it turns the current. Half of λ_tr comes from phonons under 8.5 meV. The lifetime, by Drude's formula, is 215 fs.", "In μΩ cm, the resistivity is 1207 λ_tr over the square of the plasma energy in eV, times 0.94 for how fully 300 K excites the phonons, and times 0.83 for the rest: the current favours the states that scatter least, and the bands change within kT of the Fermi level. With only the temperature and the phonons' excitation changed, as in Ziman's formula, it rises by 0.370% per K at 300 K, and falls to 38.9 μΩ cm at 77 K, where that formula errs high. Half of the resistivity at 77 K comes from phonons under 8.0 meV.", "The mean free path, weighted by the current, is 46.0 nm. A square wire 8 nm wide along a, the best of three directions at right angles, would have 511 μΩ cm, if its walls scatter every electron diffusely. That isn't converged, so it isn't among the values.", "By Drude's formula, the resistivity is scaled from the plasma energy on the Fermi surface's mesh to the converged one. The mean free path isn't scaled, and its change with the mesh isn't given. With an eighth of the points on the mesh for the Fermi surface, the resistivity comes out 62% higher, and changes by up to 99% along single directions, and the wire's differs by 31%. That is usually mostly the coarser mesh's own error, and no error bar. The density of states on the mesh for the Fermi surface is 9% above the converged one, so λ is probably about as much too high. The figure that is given for the states at the Fermi level is the converged one, and not the mesh's. The phonons' own mesh wasn't refined. The phonons were calculated directly at none of the wavevectors that would double the primitive cell, so an instability there could be missed. The usual correction of the interpolated phonons, from a finer mesh of k-points, couldn't be had, so they are interpolated plainly, which can put λ a fifth or more off."]}, "run_times": {"this_property": ["PBEsol single point, 2 runs (6 atoms): 6 s (72 k-points) and 20 s (960 k-points) on 4 vCPUs (Intel Xeon).", "PBEsol relaxation (6 atoms, 320 k-points, 6 steps): 23 s on 4 vCPUs (Intel Xeon).", "PBEsol+SOC DFPT electron–phonon coupling with its ground state, Boltzmann resistivity and Eliashberg equations (6 atoms, 243 k-points, 9-point q-mesh, 4,608-point fine k- and q-mesh): 53 min on 60 vCPUs (AMD EPYC).", "Together these used 53 vCPU-hours."]}}